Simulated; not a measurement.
{"formula": "LaRu2As2", "space_group": "P4/nmm", "property": "electric field gradients and quadrupole couplings", "method": {"name": "r²SCAN", "program": "dft", "known_error": "In our tests on 74 crystals, 83 quadrupole couplings of various elements lay typically 10% from the measured ones, and within 25% four times in five, though small ones can be far off."}, "notes": ["The gradients are for atoms at rest. Vzz is the tensor's principal value of largest size. A coupling is the size of eQVzz/h, for the isotope's tabulated quadrupole moment Q (Stone, IAEA, INDC(NDS)-0833, 2021). A site's number counts its element's sites in the structure's order."], "caution": "Some of these results are doubtful; see the notes after them.", "structure": {"origin_choice": 2, "cell": {"a": 4.35, "c": 9.749}, "sites": [["La", "2c", 0.25, 0.25, 0.2573], ["Ru", "2a", 0.75, 0.25, 0], ["Ru", "2c", 0.25, 0.25, 0.619], ["As", "2b", 0.75, 0.25, 0.5], ["As", "2c", 0.25, 0.25, 0.8734]], "relaxed_in": "r²SCAN", "starting_structure": "a calculated one from the Alexandria database"}, "values": {"sites": {"La": {"Vzz_1e21_V_per_m2": -0.48, "asymmetry": 0.0, "isotope": "139La", "quadrupole_coupling_size_MHz": 2.37, "highest_NQR_line_MHz": 0.508}, "Ru1": {"Vzz_1e21_V_per_m2": 1.61, "asymmetry": 0.0, "isotope": "101Ru", "quadrupole_coupling_size_MHz": 17.9, "highest_NQR_line_MHz": 5.36}, "Ru2": {"Vzz_1e21_V_per_m2": -3.48, "asymmetry": 0.0, "isotope": "101Ru", "quadrupole_coupling_size_MHz": 38.7, "highest_NQR_line_MHz": 11.6}, "As1": {"Vzz_1e21_V_per_m2": -7.09, "asymmetry": 0.0, "Vzz_axis": "along c", "isotope": "75As", "quadrupole_coupling_size_MHz": 53.3, "highest_NQR_line_MHz": 26.7}, "As2": {"Vzz_1e21_V_per_m2": -4.73, "asymmetry": 0.0, "Vzz_axis": "along c (towards a neighbouring Ru)", "isotope": "75As", "quadrupole_coupling_size_MHz": 35.6, "highest_NQR_line_MHz": 17.8}}}, "ground_state": {"method": "r²SCAN", "program": "dft", "energy_above_hull_meV_per_atom": 65, "magnetic_order": "none"}, "notes_on_the_results": {"notes": ["By Löwdin's projections, As1's p orbital along the axis of Vzz holds 1.24 electrons, and the two across it 1.10 each on average; As2's p orbital along the axis of Vzz holds 1.20 electrons, and the two across it 1.15 each on average. These counts move charge from anions to cations, so they compare only between sites with like neighbours, and to about 0.03 electron. In our tests an imbalance of under 0.2 electron followed the gradient poorly.", "At La, Ru1 and Ru2, a coarser mesh of k-points may change the gradient by up to a quarter, or by 0.04 × 10²¹ V/m² where it is small.", "The remaining notes are on the crystal's structure and ground state.", "Another structure of this formula, one from the Materials Project in space group I4/mmm, lies 57 meV per atom below the crystal."]}, "run_times": {"this_property": ["r²SCAN single point with electric field gradients (10 atoms, 2,250 k-points): 35 s on 16 vCPUs (Intel Xeon).", "r²SCAN single point with electric field gradients (10 atoms, 1,024 k-points): 56 s on 4 vCPUs (Intel Xeon).", "r²SCAN single point (10 atoms, 486 k-points): 42 s on 4 vCPUs (Intel Xeon).", "Together these used 16 vCPU-minutes."]}}